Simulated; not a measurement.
{"formula": "Ag2AlBS4", "space_group": "I-4", "property": "point defect", "of": {"defect": "Ni on Al's site"}, "method": {"name": "DD-RSH-CAM supercell at one k-point, with the atoms held where r²SCAN left them after a search in PBEsol, and corrected for its size", "program": "VASP 6.6.1, with our DFT code for the band gap and the permittivities, and pydefect 0.10.1 for the correction", "known_error": "Only four levels of V to Ni in semiconductors were checked, which were 0.5 eV from measured ones on average and up to 1.2."}, "notes": ["Charges from +3 to −3 were calculated, in a supercell of 48 atoms whose images lie 10.0 Å apart. There, at one mean-value k-point, away from Γ, VASP relaxed 33 defect structures with PBEsol, and then, with r²SCAN, the best at each charge that the defect held. A relaxation stops, often at its first step in the second functional, once it is predicted to gain under 4 meV more in the first or 8 meV in the second, and that gain is counted. One that runs out of steps may have up to 50 meV left. The size correction (after Kumagai and Oba) uses a static permittivity of 8.0 to 8.7 by axis.", "The remaining notes are on the crystal's structure and ground state.", "r²SCAN puts Cu's and Ag's filled d levels too high, so such a compound's gap is typically 0.6 to 1.1 eV too narrow, and can close."], "caution": "Some of these results are doubtful; see the notes after them.", "values": {"stable_charges": null, "transition_levels": null}, "structure": {"cell": {"a": 5.59, "c": 9.546}, "sites": [["Ag", "2a", 0, 0, 0], ["Ag", "2c", 0, 0.5, 0.25], ["Al", "2b", 0, 0, 0.5], ["B", "2d", 0, 0.5, 0.75], ["S", "8g", 0.1821, 0.2784, 0.6353]], "relaxed_in": "r²SCAN", "starting_structure": "a calculated one from the Alexandria database"}, "ground_state": {"method": "r²SCAN", "program": "our DFT code", "energy_above_hull_meV_per_atom": 28, "magnetic_order": "none"}, "notes_on_the_results": {"notes": ["VASP then ran DD-RSH-CAM on seven of the defect's structures and on the perfect cell, with the atoms held. Those are the states that were stable in r²SCAN or might become so, with any other spin that lay lowest in PBEsol but that neither of the two could hold, and the hybrid hasn't tested any other charge. The valence-band top is the perfect cell's highest level, moved by r²SCAN's step from its k-point to the true top, and the gap of 3.7 eV is DD-RSH-CAM's by our DFT code. DD-RSH-CAM's share of exact exchange falls from 100% at short range to 16% at long range, which is the inverse of the crystal's electronic permittivity, and is half way between at 0.4 Å.", "Its levels in DD-RSH-CAM aren't settled, since at a charge of +1 and 0 a carrier has a wide orbital, which in so small a cell gains up to 0.3 eV too much by exchange with itself.", "Counting from the valence-band top, the study from r²SCAN's energies, in HSE06's gap of 3.2 eV, has (+1/0) at 0.41 eV; (0/−1) at 1.16 eV; (−1/−2) at 2.62 eV. That puts (+1/0) 2.82 eV, (0/−1) 2.07 eV and (−1/−2) 0.61 eV below HSE06's conduction-band bottom.", "These further numbers aren't settled. By DD-RSH-CAM's own states, at +3, +2, +1, 0, −1, −2 and −3, (+1/0) lies 0.19 eV above the valence-band top, and (0/−1) lies 0.48 eV above the valence-band top. The energy of so spread a hole depends on the cell. At its one k-point, the perfect crystal's highest filled level lies 0.06 eV below the valence-band top, and the hole gains up to 0.31 eV by exchange with itself."]}, "run_times": {"this_property": ["Our DFT code, r²SCAN DFPT permittivity and Born charges with their ground state (8 atoms, 5×5×5 k-mesh, further k-points of its own for the field's response): 12 s on 16 vCPUs (AMD EPYC).", "Our DFT code, RPA@r²SCAN dielectric matrix at one q-point with its ground state (8 atoms, 4 k-points, 1,339 empty bands, 150 eV screening cutoff): 14 s on 16 vCPUs (AMD EPYC).", "Our DFT code, DD-RSH-CAM single point (8 atoms, 4×4×4 k-mesh): 20 s on 16 vCPUs (AMD EPYC).", "Our DFT code, DD-RSH-CAM's screened stand-in single point with band energies (8 atoms, 4×4×4 k-mesh, bands at 1 k-point): 25 s on 16 vCPUs (AMD EPYC).", "Our DFT code, r²SCAN single point (8 atoms, 4×4×4 k-mesh): 12 s on 4 vCPUs (AMD EPYC 7R43).", "Our DFT code, HSE06 single point with band energies (8 atoms, 4×4×4 k-mesh, bands at 1 k-point): 19 s on 16 vCPUs (Intel Xeon).", "Our DFT code, r²SCAN single point with band energies (8 atoms, 128 k-points, bands at 4 k-points): 8 s on 4 vCPUs (Intel Xeon Platinum 8488C).", "Our DFT code, r²SCAN DFPT Γ-point phonons, permittivity and Born charges with their ground state (8 atoms, 5×5×5 k-mesh, further k-points of its own for the field's response): 19 s on 16 vCPUs (AMD EPYC).", "pydefect, finite-size charge corrections, 43 runs: 1 to 3 s each on 4 vCPUs, summing to 92 s.", "Its runs, timed or not, include those on the perfect crystal, and the semilocal search for the defect's structures."]}}